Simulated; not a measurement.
{"formula": "Tl2PtU3O12", "space_group": "R-3m", "property": "relaxed structure and formation energy", "method": {"name": "r²SCAN", "program": "dft", "known_error": "On compounds of Pa to Cm in our tests, with or without rVV10, it missed over 50 measured formation enthalpies by 0.07 to 0.08 eV per atom and 147 volumes by 2.2% on average. Its competing phases and elements may have used any of our builds. Put on one zero, their energies agreed within 0.13 meV per atom in nine of ten, but about one magnetic run in fifty ended in another state."}, "notes": ["A learned potential took the relaxation's first steps, and DFT finished it. No distortion of lower symmetry was looked for, except any that an order of spins or orbitals brings, so the crystal may be unstable against one.", "The values with spin–orbit coupling rest on a further run, with no atom moved. All the others leave it out. With Pa to Cm we haven't tested the coupling's effect on the formation energy against measurement, and it can differ much between functionals and between programs.", "The hull is built from a list of measured and predicted phases of these elements, in the same method. Most of those were relaxed by a learned potential and then loosely by DFT, which in a few left the potential's cell as it was.", "In our tests the cohesive energies of 22 transition metals missed by 0.4 eV per atom on average, and a compound carries its elements' errors in proportion.", "In our tests the cohesive energies of Th to Cm missed by up to 1 eV per atom.", "Without spin–orbit coupling, which lowers free atoms of Tl, Pb, Bi and Po, the cohesive energy is too high.", "A label such as O1 counts that element's sites, in the structure's order.", "The formation energy is relative to hcp Tl, fcc Pt, α-U and O₂ molecules.", "Our list of phases has no other structure of this formula, so none was compared.", "Uranium has no stable isotope, so this crystal is radioactive.", "Where empty 5f levels set the gap, that in r²SCAN can be far narrower than a hybrid functional's, and we haven't tested it against measurement.", "With spin–orbit coupling a gap in r²SCAN is usually too narrow, so it needn't be nearer the real one than the gap without."], "values": {"formation_energy_eV_per_atom": -2.399, "energy_above_hull_meV_per_atom": 65, "cohesive_energy_eV_per_atom": 5.75, "band_gap_eV": 1.44, "gap_is_direct": true, "least_direct_gap_eV": 1.44, "density_g_per_cm3": 7.74, "volume_Å3_per_atom": 18.0, "magnetic_order": "none", "formation_energy_with_spin_orbit_eV_per_atom": -2.429, "band_gap_with_spin_orbit_eV": 1.21, "least_direct_gap_with_spin_orbit_eV": 1.21, "dimensions_of_bonding": 3, "is_polar": false, "nearest_neighbours_Å": {"Pt–O": 1.98, "U–O": 2.0, "Tl–O": 3.03}, "neighbours": {"Tl": "6 O (3 at 3.03 and 3 at 3.15 Å) [3 more O at 3.73 Å]", "Pt": "6 O at 1.98 Å [PtO₆ octahedron]", "U": "6 O (2 at 2.00 and 4 at 2.12 Å) [UO₆ octahedron, angles 86 to 94°]", "O1": "1 Pt at 1.98 Å, 1 U at 2.00 Å and 1 Tl at 3.15 Å", "O2": "2 U at 2.12 Å (138° apart) and 1 Tl at 3.03 Å"}, "shortest_distances_of_other_pairs_Å": {"Pt–U": 3.77, "Tl–U": 3.83, "U–U": 3.95}, "lowest_mixture_of_other_formulas": [{"formula": "Tl2U2O7", "space_group": "Imma", "share_of_atoms": 0.417, "formation_energy_eV_per_atom": -2.669, "structure_is_by_analogy": true}, {"formula": "UO3", "space_group": "I4/mmm", "share_of_atoms": 0.364, "formation_energy_eV_per_atom": -3.24, "structure_is_from": "our own calculations"}, {"formula": "Tl2Pt2O7", "space_group": "Fd-3m", "share_of_atoms": 0.139, "formation_energy_eV_per_atom": -0.852, "structure_is_from": "the Materials Project"}, {"formula": "TlPt3O4", "space_group": "Fm-3m", "share_of_atoms": 0.081, "formation_energy_eV_per_atom": -0.68, "structure_is_from": "the Materials Project"}], "energy_above_that_mixture_meV_per_atom": 65}, "structure": {"cell": {"a": 7.902, "c": 17.974}, "sites": [["Tl", "6c", 0, 0, 0.338], ["Pt", "3a", 0, 0, 0], ["U", "9d", 0.5, 0, 0.5], ["O", "18h", 0.1202, 0.8798, 0.9388], ["O", "18h", 0.122, 0.878, 0.1975]], "relaxed_in": "r²SCAN", "before_relaxation": {"source": "a calculated one from the Alexandria database", "space_group": "R-3m", "cell": {"a": 7.951, "c": 18.221}, "sites": [["Tl", "6c", 0, 0, 0.3393], ["Pt", "3a", 0, 0, 0], ["U", "9d", 0.5, 0, 0.5], ["O", "18h", 0.1208, 0.8792, 0.9385], ["O", "18h", 0.1223, 0.8777, 0.1963]]}}, "notes_on_the_results": {"notes": ["Through its 6 O, Tl shares faces with 3 U, and corners with 3 Pt. Through its 6 O, Pt shares corners with 6 Tl and 6 U. Through its 6 O, U shares faces with 2 Tl, and corners with 2 Pt and 4 U (U–O–U 138°).", "No moments survive from a start with parallel spins.", "The band gap is direct, at the zone-boundary point k = (0, 0, 1.5). Here k is in the reciprocal axes of the conventional cell."]}, "run_times": {"relaxation_and_ground_state": ["The learned potential PET-OMat, first guess at the structure, which DFT may not use (18 atoms): 12 s on 4 vCPUs (AMD EPYC).", "r²SCAN single point, 3 runs (18 atoms): from 11 s (3×3×3 k-mesh) to 26 s (5×5×5 k-mesh) on 4 vCPUs (Intel Xeon), summing to 59 s.", "r²SCAN relaxation (18 atoms, 3×3×3 k-mesh, 9 steps): 2.1 min on 4 vCPUs (Intel Xeon).", "r²SCAN single point with band energies (18 atoms, 3×3×3 k-mesh, bands at 50 k-points): 15 s on 16 vCPUs (Intel Xeon).", "r²SCAN single point with band energies (18 atoms, 3×3×3 k-mesh, bands at 11 k-points): 16 s on 4 vCPUs (Intel Xeon).", "r²SCAN+SOC single point with band energies, 2 runs (18 atoms, 3×3×3 k-mesh): 13 s (bands at 8 k-points) and 28 s (with a search for the band edges over many further k-points) on 16 vCPUs (Intel Xeon).", "Together these used 29 vCPU-minutes."]}}